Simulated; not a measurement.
{"formula": "Ca2Ag3Ge", "space_group": "Fmmm", "property": "Bader charges", "method": {"name": "r²SCAN, with Bader's analysis of the density", "program": "our DFT code", "known_error": "In our tests on over 100 crystals, our DFT code's and VASP's mean charges of an element differed by 0.01 e in the median, and by about 0.3 e at most, in perchlorates, where our DFT code's match a calculation with all the electrons."}, "notes": ["A Bader charge is not an oxidation state: in a salt it's usually smaller, and in an alloy it also counts how the atoms share the space.", "Our own script averages the atoms' charges, and gives any maximum of the density on a bond between two like atoms of a non-metal or metalloid to those atoms.", "Electrons between the atoms, as in an electride, count as an atom's unless the density has a maximum there."], "values": {"mean_charges_e": {"Ca": 1.42, "Ag": -0.67, "Ge": -0.84}, "mean_basin_volumes_Å3": {"Ca": 14.5, "Ag": 26.8, "Ge": 28.0}}, "structure": {"cell": {"a": 7.436, "b": 9.169, "c": 16.102}, "sites": [["Ca", "8f", 0.25, 0.25, 0.25], ["Ca", "8g", 0.2437, 0, 0], ["Ag", "8i", 0, 0, 0.171], ["Ag", "16m", 0, 0.2433, 0.4153], ["Ge", "8i", 0, 0, 0.3341]], "relaxed_in": "r²SCAN", "starting_structure": "a calculated one from the Alexandria database"}, "ground_state": {"method": "r²SCAN", "program": "our DFT code", "energy_above_hull_meV_per_atom": 73, "magnetic_order": "none"}, "run_times": {"this_property": ["Our DFT code, r²SCAN single point with Bader charges (12 atoms, 320 k-points): 16 s on 16 vCPUs (Intel Xeon)."]}}